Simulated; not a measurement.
{"formula": "LiInS2", "space_group": "Pna2_1", "property": "the gap in a hybrid made for molecules, with unscreened exchange at long range", "method": {"name": "a long-range corrected hybrid, starting from the crystal as relaxed in r²SCAN", "program": "dft", "settings": {"hybrid": "CAM-B3LYP"}, "run_in": "CAM-B3LYP", "as_run": ["The DFT code calculated the crystal as relaxed in r²SCAN, with no atom moved, in CAM-B3LYP, which has 19% exact exchange at short range and 65% at long range, with parameters fitted to molecules."], "in_general": "CAM-B3LYP (Yanai et al., 2004) and LC-ωPBE (Vydrov and Scuseria, 2006) lack a crystal's screening. Spin–orbit coupling and zero-point motion are left out. Allowing for those, in our tests CAM-B3LYP's gaps were 1 to 3 eV too wide in semiconductors and main-group oxides, and LC-ωPBE's 4 to 5, reaching 5 and 7 with partly filled d shells. CAM-B3LYP was within about 1 eV in alkali halides and alkaline-earth fluorides. The DFT code gives the levels and the moments. Our own scripts find the band edges, taking levels between the k-mesh's points from a like hybrid of shorter range."}, "notes": ["The DFT code calculated the crystal as relaxed in r²SCAN, with no atom moved, in CAM-B3LYP, which has 19% exact exchange at short range and 65% at long range, with parameters fitted to molecules."], "structure": {"cell": {"a": 6.934, "b": 8.095, "c": 6.527}, "sites": [["Li", "4a", 0.0852, 0.1242, 0], ["In", "4a", 0.0812, 0.6256, 0.0019], ["S", "4a", 0.081, 0.6279, 0.3818], ["S", "4a", 0.083, 0.1231, 0.3751]], "relaxed_in": "r²SCAN", "starting_structure": "a measured one from the Crystallography Open Database"}, "values": {"band_gap_by_CAM-B3LYP_in_eV": 6.01}, "notes_on_the_results": {"notes": ["Band gap (CAM-B3LYP): 6.01 eV, direct, at Γ. r²SCAN's own gap is 2.76 eV, and direct."]}, "run_times": {"this_calculation": ["CAM-B3LYP single point (16 atoms, 36 k-points): 56 s on 16 vCPUs (AMD EPYC).", "The DFT code, double-range-separated hybrid single point with band energies (16 atoms, 36 k-points, bands at 4 k-points): 82 s on 16 vCPUs (AMD EPYC).", "Together these used 37 vCPU-minutes."]}}